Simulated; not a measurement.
{"formula": "Mn(HSO4)2·H2O", "space_group": "P2_1/c", "property": "refractive index and optical absorption", "method": {"name": "r²SCAN+U+rVV10 by independent particles, moved to HSE06's gap, without excitons, local fields, phonons or spin–orbit coupling", "program": "dft", "known_error": "We have no test on magnets, and in our tests on 54 other crystals with direct gaps over 1.2 eV, it missed the refractive index measured below the gap by 3% on average."}, "notes": ["In a magnet one shift for all transitions is crude, and those within an ion's own shell, which colour many such crystals, are missing. Local fields would lower the index and the absorption most for light polarised perpendicular to its layers. In our tests on four layered semiconductors, that index less the one within the layers was 0.2 to 0.6 too high, so a large birefringence may be half the real one, and a small one many times too small or of the wrong sign.", "The onsets share the error of HSE06's gap. We have no test on such salts of divalent manganese, and in our tests on ten ionic halides without moments, to which it gave 4 to 6 eV, HSE06 was 1.1 to 2.6 eV narrower than the measured band gap.", "The remaining notes are on the crystal's structure and ground state.", "In our tests on oxides of divalent Mn or Ni, the gap in r²SCAN with a U was mostly too narrow, by up to 1.8 eV.", "r²SCAN+U+rVV10 can choose the wrong magnetic order, or give one to a crystal that really has none."], "caution": "The crystal's structure or ground state is in some doubt; see the notes after the results.", "structure": {"cell": {"a": 8.571, "b": 4.964, "c": 16.204, "beta": 110.28}, "sites": [["Mn", "4e", 0.2421, 0.2517, 0.4895], ["H", "4e", 0.1583, 0.0638, 0.7366], ["H", "4e", 0.1935, 0.615, 0.7451], ["H", "4e", 0.3087, 0.7227, 0.3245], ["H", "4e", 0.4151, 0.7361, 0.2253], ["S", "4e", -0.0031, 0.7436, 0.8835], ["S", "4e", 0.4721, 0.7399, 0.1063], ["O", "4e", 0.0308, 0.0292, 0.9013], ["O", "4e", 0.0965, 0.2395, 0.7189], ["O", "4e", 0.1162, 0.1273, 0.577], ["O", "4e", 0.1486, 0.584, 0.9011], ["O", "4e", 0.2609, 0.7222, 0.2605], ["O", "4e", 0.3168, 0.6132, 0.5667], ["O", "4e", 0.385, 0.132, 0.9074], ["O", "4e", 0.4571, 0.0447, 0.5808], ["O", "4e", 0.4829, 0.247, 0.7923]], "relaxed_in": "r²SCAN+U+rVV10 (U = 1.7 eV on Mn)", "starting_structure": "a calculated one from the Materials Project"}, "values": {"refractive_index_at_long_wavelengths": 1.6, "electronic_permittivity": 2.55, "refractive_index_at_589_nm": 1.61, "refractive_index_at_589_nm_by_polarisation": {"perpendicular to the ab plane": 1.58, "along a": 1.62, "along b": 1.62}, "birefringence_at_long_wavelengths": 0.034, "birefringence_at_589_nm": 0.035, "abbe_number": 79, "onset_of_direct_absorption_at_1_per_μm_eV": 6.86, "onset_above_band_gap_eV": 0.64, "onset_of_direct_absorption_at_10_per_μm_eV": 8.46, "direct_absorption_at_589_nm_per_μm": 0, "efficiency_of_an_ideal_solar_cell_0.5_μm_thick_by_direct_absorption_percent": 0.0}, "ground_state": {"method": "r²SCAN+U+rVV10", "program": "dft", "energy_above_hull_meV_per_atom": 0, "magnetic_order": "antiferromagnetic", "kind_of_order_is_decided_in_this_method": false}, "notes_on_the_results": {"notes": ["Every transition is moved up by 1.22 eV, which makes the least direct gap 6.32 eV, as in HSE06. The band gap in HSE06 is 6.22 eV, and without phonons nothing is absorbed between the two.", "The transition across r²SCAN+U+rVV10's least direct gap, at Γ, is forbidden or nearly so: its Kane energy 2|p|²/m is under 0.01 eV. The first transition at that point whose mean Kane energy is 1 eV or more lies 2.80 eV higher.", "Direct absorption that is under 1 per μm, but can still matter in a thick piece, begins at the least direct gap of 6.32 eV.", "Some polarisation reaches 1 per μm at 6.84 eV, and each has done so by 7.44 eV. But they don't all reach it at once until 7.68 eV.", "Up to 13 eV, the mean ε₂, smoothed by 0.1 eV, has a peak of 3.2 at 11.1 eV.", "The remaining notes are on the crystal's structure and ground state.", "The magnetic order is undecided, since the lowest states are too close to rank with confidence.", "The gap depends on the order: in r²SCAN+U+rVV10 and on the same k-points, another state, with a net moment of 2.5 μB per formula unit, has a gap that is 0.17 eV narrower."]}, "run_times": {"this_property": ["HSE06 single point with band energies (64 atoms, 8 k-points, bands at 5 k-points, spin-polarised): 2.1 min on 16 vCPUs (AMD EPYC).", "r²SCAN+U+rVV10 single point with independent-particle optics (64 atoms, 70 k-points, 346 bands, k·p interpolation between the k-points, spin-polarised): 4.7 min on 16 vCPUs (AMD EPYC).", "r²SCAN+U+rVV10 single point with independent-particle optics (64 atoms, 70 k-points, 1 k-point for the optics, 125 empty bands, spin-polarised): 4.5 min on 16 vCPUs (AMD EPYC).", "Together these used 3.0 vCPU-hours."]}}